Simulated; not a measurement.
{"material": "amorphous BeSiO₃ on 4H-SiC", "family": "amorphous insulators on GaN and silicon carbide", "design": {"channel": "4H-SiC", "host": "Be", "guest": "Si", "share": 0.5, "nitrogen": 0}, "what": "band alignment of amorphous BeSiO₃ on 4H-SiC(0001)", "method": "The line-up is the mean of 10 stacks in r²SCAN, and the insulator's edges are the median of 6 vibrating cells in dielectric-dependent PBE0. All were quenched with the learned potential PET-MAD. The channel's edges are HSE06's, with spin–orbit coupling. The code is our DFT code, but for the channel's lattice and spin–orbit shift and the permittivity, which are VASP's. The interfaces are abrupt, with no interlayer. A stack has a gap if r²SCAN gives it over 0.3 eV at its one k-point. The others are averaged in, and the barriers are unsound if they are the majority. The optical permittivity is from r²SCAN in VASP.", "check_against_measurements": {"summary": "Barriers for holes were compared with 18 photoemission values from three groups, mostly of simple oxides on GaN. A change of insulator within one group's values was 0.63 eV off, against 1.03 eV for predicting no change, but among the metal oxides alone it was hardly better than predicting no change. Barriers for electrons failed the same check (1.6 eV off, no better than no change), and oxynitrides, the interface's own dipole and the other properties are unchecked.", "properties": {"barrier for holes": {"bar": "missed, with an error in a change of 0.63 eV, where 0.5 was allowed and predicting no change gives 1.03", "least_change_taken_as_resolved": "0.65 eV"}}, "failed": {"barrier for electrons": "an error in a change of 1.63 eV, against a bar of 0.50 and 1.60 for predicting no change"}}, "known_limit": "Against 12 measured cases on GaN and SiC, ten of this method's conduction edges were within about 0.8 eV, as often high as low. MgO's was about 3 eV too low, and that of an oxide of Al and Ti 1.5 eV too high. So a change in the barrier for electrons between insulators was no better than predicting none.", "caveats": ["By our own rule, a cell is partly crystallised if its cations' strongest Bragg peak is over half a perfect crystal's. Glassy ones have 0.15 to 0.4 of it, and some lie between.", "The hybrid's gaps of these glasses can miss those of real films by about 2 eV either way. Silica's is 9.9 eV against a measured 8.9 (Afanas'ev and Stesmans, 2000), and MgO's barriers on GaN are 2.3 eV for holes and 0.1 for electrons, against a measured 1.2 and 2.8 (Supardan and colleagues, 2019)."], "against_photoemission": "This very pair wasn't compared. In the check's SiO₂ on 4H-SiC, the insulator's conduction edge over the channel's valence edge is 0.13 eV above one group's measured value, and the barrier for holes is 0.88 eV above one group's measured value. This design may miss by another amount.", "percent_of_stacks_with_a_gap": 90.0, "channel_gap_ev": 3.137, "values": {"electron_barrier_ev": 2.472, "hole_barrier_ev": 3.374, "insulator_gap_ev": 8.983, "density_g_cm3": 2.253, "optical_permittivity": 2.289}, "standard_errors_of_sampling": {"electron_barrier_ev": 0.116, "hole_barrier_ev": 0.165, "insulator_gap_ev": 0.136, "density_g_cm3": 0.016, "optical_permittivity": 0.013}, "partly_crystallised_but_counted_with_the_rest": {"stacks": "0 of 10", "cells_of_the_glass": "0 of 6"}, "definitions": "The barrier for holes is the channel's valence edge less the insulator's, and that for electrons is the insulator's conduction edge less the channel's. By our own rule, the glass's valence edge passes over one filled level for every 20 anions, which in oxides usually puts it 0.2 to 0.7 eV under the highest, and with nitrogen can put it further. Its conduction edge passes over up to as many empty levels that are spread over fewer than ten atoms.", "run_times": ["r²SCAN and HSE06 on the channel's crystal in our DFT code (8 atoms): 8 s on 16 vCPUs (Intel Xeon).", "melt, quench and vibrations of the glass with PET-MAD, 6 runs (130 atoms): 3,384 to 3,526 s each on 4 vCPUs (AMD EPYC).", "r²SCAN relaxation of the glass in our DFT code, 6 runs (130 atoms): 120 to 765 s each on 16 vCPUs (AMD EPYC, Intel Xeon).", "levels of the glass in our DFT code, once with HSE06 and twice with dielectric-dependent PBE0, 6 runs (130 atoms): 273 to 659 s each on 16 vCPUs (AMD EPYC, Intel Xeon).", "melt and quench of the insulator on the channel with PET-MAD, 10 runs (300 atoms): 1,298 to 2,126 s each on 16 vCPUs (AMD EPYC).", "r²SCAN relaxation of the stack in our DFT code, 10 runs (396 atoms): 150 to 310 s each on 16 vCPUs (AMD EPYC, Intel Xeon)."]}